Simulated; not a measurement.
{"formula": "HfZr2Au4Sn4", "space_group": "I-42m", "property": "band gap under pressure", "method": {"name": "r²SCAN, from cells of slightly less and more volume with the shape and atoms relaxed, at 0 K", "program": "dft", "known_error": "In our tests of r²SCAN on nine mostly stiff crystals without moments, the gap's dE/d ln V was on average 1.0 eV from the measured one and its dE/dP 7 meV per GPa, though a soft crystal's error per GPa can be many times that."}, "notes": ["The slopes leave out spin–orbit coupling, which can change them.", "The remaining notes are on the crystal's structure and ground state.", "In an intermetallic compound, boride, carbide or silicide of a transition metal, the gap in r²SCAN can be too wide as well as too narrow."], "caution": "Some of these results are doubtful; see the notes after them.", "structure": {"cell": {"a": 6.431, "c": 12.877}, "sites": [["Hf", "2a", 0, 0, 0], ["Zr", "4d", 0, 0.5, 0.25], ["Au", "8i", 0.2375, 0.2375, 0.1267], ["Sn", "4c", 0, 0.5, 0], ["Sn", "4e", 0, 0, 0.2661]], "relaxed_in": "r²SCAN", "starting_structure": "a calculated one from the Open Quantum Materials Database"}, "values": {"gap_slope_with_pressure_meV_per_GPa": 8.8, "gap_slope_with_log_volume_eV": -0.92, "least_direct_gap_slope_with_log_volume_eV": -1.13, "hydrostatic_bulk_modulus_GPa": 104}, "ground_state": {"method": "r²SCAN", "program": "dft", "energy_above_hull_meV_per_atom": 0, "band_gap_eV": 0.45, "band_gap_with_spin_orbit_eV": 0.43, "magnetic_order": "none"}, "notes_on_the_results": {"notes": ["With 2% less and more volume (steps of 0.02 in ln V), and the shape and atoms relaxed, the pressure changes by +2.18 and −1.97 GPa, which is a bulk modulus of 104 GPa. Each 1% of volume changes a by 0.32% and c by 0.37%.", "The r²SCAN gap changes by +19 meV when squeezed and by −18 meV when stretched, so dE/d ln V is −0.92 eV and dE/dP is 8.8 meV per GPa.", "The least direct gap changes by +22 meV when squeezed and by −23 meV when stretched, so its dE/d ln V is −1.13 eV and its dE/dP is 10.9 meV per GPa.", "A slope of under 1 eV in the volume is within the method's error, so even its sign is unsure."]}, "run_times": {"this_property": ["r²SCAN relaxation in a fixed cell, 5 runs (11 atoms, 147 k-points): from 7 s (1 step) to 17 s (2 steps) on 16 vCPUs, summing to 55 s.", "r²SCAN single point with band energies, 3 runs (11 atoms, bands at 33 k-points): from 25 s (75 k-points) to 54 s (5×5×5 k-mesh) on 4 vCPUs (Intel Xeon), summing to 1.8 min.", "Together these used 22 vCPU-minutes."]}}